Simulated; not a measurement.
{"material": "Ta₂B on InAlAs₂(001)", "family": "metallic compounds on III–V and II–VI semiconductors", "design": {"semiconductor": "InAlAs2", "face": "(001)", "contact": "Ta2B"}, "name": "Ta₂B on InAlAs₂(001)", "semiconductor": "InAlAs2", "semiconductor_face": "(001)", "contact": "Ta2B", "contact_structure": "relaxed from COD 1511330", "contact_space_group": "I4/mcm", "spin": "none, so any magnetic order is left out", "terminating_element": null, "segregated_element": null, "method": "Periodic cells of alternating semiconductor and contact, each with two interfaces and its own orientation of the contact, which takes the strain. The learned potential PET-MAD chose each cell's endings and arrangement. Our DFT code then relaxed all but the semiconductor's middle in r²SCAN (PAW, 480 eV). A barrier joins r²SCAN's Fermi level to the bulk's HSE06 band edges through the electrostatic potential in that middle, with spin–orbit coupling in the valence edge. It and the interface energy are means of the cell's two interfaces. The interface energy is against the bulk semiconductor and the strained contact, whose strain energy is the learned potential's, at the chemical potentials given, which are in the middle of any range that is left free, and against the pure element for any added atoms. That with no reservoir has each cell at the potentials that favour it least, of those that the two crystals allow with the difference between the two mixed elements held as given. A relaxation has settled once its forces are under 0.12 eV/Å and the next step promises under 0.03 eV, or once they are under 0.35 eV/Å and two steps have gained under 0.03 eV.", "check_against_measurements": {"summary": "This method failed its comparison with measurements on such contacts. Against 47 published barriers of cleanly laid contacts on III–V crystals, nearly all pure metals and two on an antimony-covered face, it was 0.30 eV off (root mean square), and 0.19 eV too low on average. The difference between two contacts on one crystal was 0.22 eV off, which is worse than the 0.17 eV of predicting none, though the difference between two semiconductors under one metal did beat that. These compounds, the ordered alloys and interface energies are unchecked. So these values are this method's, and aren't known to be a real contact's.", "properties": {}}, "notes": ["arsenic's chemical potential is against its layers as r²SCAN relaxed them, which lie much further apart than in grey arsenic", "every interface is clean and at 0 K; the search lets the outer 3 to 4 Å of each crystal mix, which for a reactive metal can take up most or all of the contact, as that may be only 11 Å thick", "the search is short and can miss the lowest arrangement, and the barriers have no image lowering or band bending", "the k-mesh is shifted to leave out the zone's centre, so states at a band's very edge aren't sampled; a negative barrier means that the Fermi level lies in the band, and its size is rough", "VASP supplied the band edges' small steps from the k-mesh to the true extrema, and the spin–orbit shift", "the two mixed elements' chemical potentials differ as the energies of formation of InAs and AlAs do, or as nearly as the contact allows", "InAlAs₂ is an ordered crystal, which stands for the alloy with equal parts"], "caution": "Some of these results are doubtful; see the notes after them.", "electron_barrier_eV": 0.52, "hole_barrier_eV": 0.84, "hse06_band_gap_eV": 1.36, "interface_energy_J_per_m2": 1.46, "interface_energy_with_no_reservoir_J_per_m2": 1.99, "values_are": "means over the cells", "cells_without_a_result": 0, "barrier_standard_error_eV": 0.14, "barrier_standard_error_is": "from these cells' scatter", "chemical_potentials_against_the_elements_eV": {"In": -0.37, "Al": -0.85, "As": -0.37, "Ta": -0.44, "B": -0.88}, "cells": [{"contact_face": "(110)", "contact_strains_percent": [2.5, 1.6], "area_angstrom2": 103.6, "formula": "Al24As55B30In24Ta68", "electron_barrier_eV": 0.62, "hole_barrier_eV": 0.74, "interface_energy_J_per_m2": 1.4, "rough_electron_barriers_at_the_semiconductors_upper_and_lower_faces_from_the_field_in_its_middle_eV": [0.34, 0.89], "k_mesh": [4, 2, 1], "largest_force_eV_per_angstrom": 0.06, "relaxation_settled": true, "thickest_mixed_layer_angstrom": 0.0, "contact_atoms": 98, "contact_atoms_over_3.6_angstrom_from_the_semiconductors": 62, "structure_from_the_learned_potential": {"lattice_angstrom": [[-8.311, 0.0, 0.0], [-4.156, -12.467, 0.0], [-4.722, -1.836, 38.43]], "species": ["Ta", "Ta", "Ta", "Ta", "Ta", "B", "B", "B", "B", "B", "B", "B", "B", "B", "B", "Ta", "Ta", "Ta", "Ta", "Ta", "Ta", "As", "Ta", "Ta", "As", "Ta", "Ta", "Ta", "Ta", "Ta", "As", "As", "As", "As", "In", "In", "In", "In", "In", "In", "As", "As", "As", "As", "As", "As", "Al", "Al", "Al", "Al", "Al", "Al", "As", "As", "As", "As", "As", "As", "In", "In", "In", "In", "In", "In", "As", "As", "As", "As", "As", "As", "Al", "Al", "Al", "Al", "Al", "Al", "As", "As", "As", "As", "As", "As", "In", "In", "In", "In", "In", "In", "As", "As", "As", "As", "As", "As", "Al", "Al", "Al", "Al", "Al", "Al", "As", "As", "As", "As", "As", "As", "In", "In", "In", "In", "In", "In", "As", "As", "As", "As", "As", "As", "Al", "Al", "Al", "Al", "Al", "As", "Al", "As", "As", "As", "As", "As", "As", "Ta", "Ta", "Ta", "Ta", "Ta", "Ta", "Ta", "Ta", "Ta", "Ta", "Ta", "Ta", "Ta", "Ta", "Ta", "B", "B", "B", "B", "B", "B", "B", "B", "B", "B", "Ta", "Ta", "Ta", "Ta", "Ta", "Ta", "Ta", "Ta", "Ta", "Ta", "Ta", "Ta", "Ta", "Ta", "Ta", "Ta", "Ta", "Ta", "Ta", "Ta", "B", "B", "B", "B", "B", "B", "B", "B", "B", "B", "Ta", "Ta", "Ta", "Ta", "Ta", "Ta", "Ta", "Ta", "Ta", "Ta", "Ta", "Ta", "Ta", "Ta", "Ta"], "cartesian_positions_angstrom": [[-0.975, -1.221, -15.698], [-5.066, -3.716, -15.629], [-5.066, -8.691, -15.637], [-9.286, -11.184, -15.705], [-9.242, -6.204, -15.682], [-3.163, -10.314, -15.206], [-3.068, -5.289, -15.118], [-3.166, -2.088, -15.198], [-3.07, -7.125, -15.115], [-3.161, -0.245, -15.079], [-7.285, -9.649, -14.998], [-11.472, -12.159, -15.076], [-7.254, -4.624, -14.985], [-7.254, -7.79, -14.992], [-7.287, -2.761, -14.991], [-5.338, -11.241, -14.419], [-1.257, -3.681, -14.298], [-9.566, -8.725, -14.309], [-5.338, -1.162, -14.409], [-5.161, -6.204, -14.147], [-8.021, -11.199, -13.202], [-3.785, -4.069, -12.874], [-7.793, -6.21, -13.255], [-8.019, -1.2, -13.196], [-3.767, -8.329, -12.893], [-10.976, -11.001, -13.072], [-6.408, -8.749, -12.971], [-2.659, -1.392, -13.066], [-2.223, -6.197, -13.005], [-6.417, -3.664, -12.97], [-5.502, -11.798, -11.864], [-8.828, -8.31, -11.84], [-8.831, -4.137, -11.831], [-5.5, -0.573, -11.851], [-6.307, -6.278, -10.6], [-6.173, -2.688, -10.158], [-2.028, -2.064, -10.267], [-10.444, -6.221, -10.14], [-6.166, -9.729, -10.136], [-10.349, -10.362, -10.256], [-4.314, -6.229, -8.669], [-4.106, -2.151, -8.565], [-8.264, -6.232, -8.65], [-4.107, -10.304, -8.548], [-8.265, -2.052, -8.613], [-8.266, -10.402, -8.615], [-8.324, -8.303, -7.275], [-8.324, -4.155, -7.279], [-4.171, -8.258, -7.223], [-4.172, -4.19, -7.229], [-4.124, -0.026, -7.277], [0.027, 0.032, -7.272], [-10.392, -8.288, -5.902], [-2.078, -4.178, -5.904], [-6.256, -8.309, -5.894], [-6.258, -4.156, -5.896], [-10.362, -12.462, -5.914], [-6.208, -12.472, -5.912], [-10.389, -10.389, -4.298], [-2.078, -6.233, -4.298], [-6.233, -10.389, -4.298], [-6.233, -6.233, -4.298], [-6.233, -2.078, -4.298], [-2.078, -2.078, -4.298], [-8.311, -10.389, -2.695], [-8.311, -6.233, -2.695], [-4.156, -10.389, -2.695], [-4.156, -6.233, -2.695], [-4.156, -2.078, -2.695], [-8.311, -2.078, -2.695], [-8.311, -8.311, -1.348], [-8.311, -4.156, -1.348], [-4.156, -8.311, -1.348], [-4.156, -4.156, -1.348], [-4.156, 0.0, -1.348], [0.0, 0.0, -1.348], [-10.389, -8.311, 0.0], [-2.078, -4.156, 0.0], [-6.233, -8.311, 0.0], [-6.233, -4.156, 0.0], [-10.389, -12.467, 0.0], [-6.233, -12.467, 0.0], [-10.389, -10.389, 1.603], [-2.078, -6.233, 1.603], [-6.233, -10.389, 1.603], [-6.233, -6.233, 1.603], [-6.233, -2.078, 1.603], [-2.078, -2.078, 1.603], [-8.311, -10.389, 3.206], [-8.311, -6.233, 3.206], [-4.156, -10.389, 3.206], [-4.156, -6.233, 3.206], [-4.156, -2.078, 3.206], [-8.311, -2.078, 3.206], [-8.311, -8.311, 4.554], [-8.311, -4.156, 4.554], [-4.156, -8.311, 4.554], [-4.156, -4.156, 4.554], [-4.156, 0.0, 4.554], [0.0, 0.0, 4.554], [-10.38, -8.327, 5.93], [-2.071, -4.176, 5.944], [-6.218, -8.268, 5.872], [-6.248, -4.148, 5.939], [-10.411, -12.493, 5.958], [-6.236, -12.476, 5.845], [-6.168, -10.379, 7.365], [-2.211, -2.039, 7.464], [-6.078, -6.226, 7.521], [-6.37, -2.112, 7.596], [-10.328, -10.401, 7.545], [-10.345, -6.261, 7.568], [-8.167, -6.523, 9.057], [-8.135, -10.53, 9.04], [-4.254, -2.15, 9.116], [-4.184, -10.274, 9.043], [-8.554, -1.901, 9.222], [-4.085, -6.164, 9.245], [-4.039, -0.098, 10.388], [-4.242, -12.273, 10.45], [-8.135, -8.539, 10.454], [-4.073, -8.293, 10.527], [-3.859, -4.068, 10.682], [-1.371, -3.341, 10.955], [-8.394, -5.459, 11.231], [-10.316, -11.864, 11.581], [-10.307, -9.338, 11.618], [-2.067, 0.053, 12.006], [-2.277, -6.2, 12.057], [-6.079, -3.616, 12.047], [-6.067, -8.482, 12.072], [-8.629, -7.966, 13.253], [-8.507, -3.137, 13.292], [-4.504, -10.585, 13.278], [-4.433, -0.56, 13.29], [-4.424, -5.453, 13.33], [-3.004, -3.046, 13.421], [-7.221, -10.499, 13.564], [-7.245, -0.651, 13.566], [-3.16, -8.059, 13.588], [-7.151, -5.569, 13.643], [-9.938, -10.549, 14.472], [-1.575, -0.608, 14.564], [-9.845, -5.538, 14.594], [-5.68, -3.036, 14.638], [-5.765, -8.006, 14.657], [-7.868, -12.084, 15.311], [-3.712, -1.536, 15.317], [-12.057, -11.506, 15.318], [-3.688, -4.568, 15.344], [-7.898, -8.972, 15.321], [-3.748, -9.618, 15.32], [-3.713, -6.479, 15.351], [-7.863, -2.137, 15.359], [-7.851, -4.004, 15.38], [-7.896, -7.107, 15.364], [-1.727, -3.06, 15.969], [-5.899, -10.544, 15.984], [-5.875, -0.55, 15.989], [-10.048, -8.057, 15.988], [-5.842, -5.525, 16.05], [-8.538, -5.554, 17.231], [-4.377, -8.044, 17.245], [-8.554, -10.536, 17.186], [-0.234, -0.562, 17.216], [-4.39, -3.053, 17.248], [-7.172, -3.054, 17.467], [-3.001, -5.546, 17.456], [-7.176, -8.049, 17.455], [-11.325, -10.539, 17.425], [-3.019, -0.563, 17.426], [-5.684, -5.556, 18.728], [-9.853, -8.042, 18.709], [-5.692, -10.527, 18.701], [-5.702, -0.556, 18.682], [-1.547, -3.057, 18.684], [-7.856, -4.597, 19.354], [-3.681, -7.09, 19.396], [-7.863, -9.582, 19.341], [-12.015, -12.057, 19.342], [-3.696, -2.101, 19.35], [-7.855, -6.511, 19.361], [-3.683, -9.0, 19.392], [-7.863, -11.487, 19.333], [-7.86, -1.504, 19.34], [-3.698, -4.025, 19.363], [-10.008, -5.549, 20.05], [-5.845, -8.046, 20.031], [-10.013, -10.533, 20.036], [-1.711, -0.556, 19.998], [-5.86, -3.05, 20.012], [-8.536, -8.042, 21.273], [-4.373, -10.532, 21.303], [-4.399, -0.575, 21.218], [-8.554, -3.033, 21.219], [-4.368, -5.55, 21.313], [-7.161, -5.544, 21.467], [-2.998, -8.042, 21.577], [-7.162, -10.535, 21.453], [-7.178, -0.541, 21.454], [-3.02, -3.067, 21.465]]}, "structure_relaxed_in_r2scan": {"lattice_angstrom": [[-8.311, 0.0, 0.0], [-4.156, -12.467, 0.0], [-4.598, -1.83, 38.453]], "species": ["Ta", "Ta", "Ta", "Ta", "Ta", "B", "B", "B", "B", "B", "B", "B", "B", "B", "B", "Ta", "Ta", "Ta", "Ta", "Ta", "Ta", "As", "Ta", "Ta", "As", "Ta", "Ta", "Ta", "Ta", "Ta", "As", "As", "As", "As", "In", "In", "In", "In", "In", "In", "As", "As", "As", "As", "As", "As", "Al", "Al", "Al", "Al", "Al", "Al", "As", "As", "As", "As", "As", "As", "In", "In", "In", "In", "In", "In", "As", "As", "As", "As", "As", "As", "Al", "Al", "Al", "Al", "Al", "Al", "As", "As", "As", "As", "As", "As", "In", "In", "In", "In", "In", "In", "As", "As", "As", "As", "As", "As", "Al", "Al", "Al", "Al", "Al", "Al", "As", "As", "As", "As", "As", "As", "In", "In", "In", "In", "In", "In", "As", "As", "As", "As", "As", "As", "Al", "Al", "Al", "Al", "Al", "As", "Al", "As", "As", "As", "As", "As", "As", "Ta", "Ta", "Ta", "Ta", "Ta", "Ta", "Ta", "Ta", "Ta", "Ta", "Ta", "Ta", "Ta", "Ta", "Ta", "B", "B", "B", "B", "B", "B", "B", "B", "B", "B", "Ta", "Ta", "Ta", "Ta", "Ta", "Ta", "Ta", "Ta", "Ta", "Ta", "Ta", "Ta", "Ta", "Ta", "Ta", "Ta", "Ta", "Ta", "Ta", "Ta", "B", "B", "B", "B", "B", "B", "B", "B", "B", "B", "Ta", "Ta", "Ta", "Ta", "Ta", "Ta", "Ta", "Ta", "Ta", "Ta", "Ta", "Ta", "Ta", "Ta", "Ta"], "cartesian_positions_angstrom": [[-1.064, -1.237, -15.677], [-5.188, -3.729, -15.662], [-5.196, -8.73, -15.667], [-9.377, -11.214, -15.678], [-9.292, -6.228, -15.666], [-3.23, -10.27, -15.187], [-3.132, -5.289, -15.132], [-3.229, -2.18, -15.195], [-3.132, -7.168, -15.138], [-3.229, -0.237, -15.065], [-7.368, -9.721, -15.002], [-11.541, -12.22, -15.06], [-7.329, -4.681, -14.969], [-7.329, -7.768, -14.969], [-7.37, -2.73, -15.004], [-5.381, -11.248, -14.425], [-1.298, -3.722, -14.326], [-9.625, -8.738, -14.322], [-5.382, -1.203, -14.432], [-5.277, -6.232, -14.165], [-8.078, -11.231, -13.194], [-3.795, -4.152, -12.936], [-7.892, -6.226, -13.178], [-8.083, -1.234, -13.193], [-3.819, -8.331, -12.918], [-11.036, -10.999, -13.062], [-6.484, -8.813, -12.98], [-2.742, -1.472, -13.064], [-2.32, -6.249, -13.001], [-6.467, -3.633, -12.982], [-5.606, -11.866, -11.873], [-8.85, -8.532, -11.845], [-8.833, -3.914, -11.85], [-5.581, -0.622, -11.875], [-6.281, -6.227, -10.643], [-6.156, -2.725, -10.137], [-2.058, -2.04, -10.234], [-10.427, -6.232, -10.156], [-6.161, -9.753, -10.146], [-10.368, -10.426, -10.234], [-4.322, -6.234, -8.693], [-4.119, -2.143, -8.54], [-8.24, -6.231, -8.676], [-4.122, -10.322, -8.545], [-8.265, -2.055, -8.618], [-8.267, -10.412, -8.617], [-8.326, -8.301, -7.28], [-8.327, -4.163, -7.279], [-4.166, -8.258, -7.232], [-4.165, -4.21, -7.231], [-4.12, -0.013, -7.254], [0.036, 0.014, -7.256], [-10.39, -8.288, -5.898], [-2.078, -4.179, -5.897], [-6.255, -8.311, -5.894], [-6.255, -4.156, -5.894], [-10.359, -12.461, -5.899], [-6.202, -12.472, -5.899], [-10.389, -10.389, -4.298], [-2.078, -6.233, -4.298], [-6.233, -10.389, -4.298], [-6.233, -6.233, -4.298], [-6.233, -2.078, -4.298], [-2.078, -2.078, -4.298], [-8.311, -10.389, -2.695], [-8.311, -6.233, -2.695], [-4.156, -10.389, -2.695], [-4.156, -6.233, -2.695], [-4.156, -2.078, -2.695], [-8.311, -2.078, -2.695], [-8.311, -8.311, -1.348], [-8.311, -4.156, -1.348], [-4.156, -8.311, -1.348], [-4.156, -4.156, -1.348], [-4.156, 0.0, -1.348], [0.0, 0.0, -1.348], [-10.389, -8.311, 0.0], [-2.078, -4.156, 0.0], [-6.233, -8.311, 0.0], [-6.233, -4.156, 0.0], [-10.389, -12.467, 0.0], [-6.233, -12.467, 0.0], [-10.389, -10.389, 1.603], [-2.078, -6.233, 1.603], [-6.233, -10.389, 1.603], [-6.233, -6.233, 1.603], [-6.233, -2.078, 1.603], [-2.078, -2.078, 1.603], [-8.311, -10.389, 3.206], [-8.311, -6.233, 3.206], [-4.156, -10.389, 3.206], [-4.156, -6.233, 3.206], [-4.156, -2.078, 3.206], [-8.311, -2.078, 3.206], [-8.311, -8.311, 4.554], [-8.311, -4.156, 4.554], [-4.156, -8.311, 4.554], [-4.156, -4.156, 4.554], [-4.156, 0.0, 4.554], [0.0, 0.0, 4.554], [-10.381, -8.323, 5.932], [-2.07, -4.169, 5.928], [-6.222, -8.256, 5.88], [-6.246, -4.163, 5.933], [-10.41, -12.473, 5.954], [-6.234, -12.454, 5.852], [-6.172, -10.359, 7.39], [-2.196, -2.035, 7.448], [-6.123, -6.231, 7.552], [-6.351, -2.11, 7.56], [-10.358, -10.388, 7.573], [-10.34, -6.249, 7.556], [-8.215, -6.513, 9.115], [-8.15, -10.544, 9.062], [-4.239, -2.155, 9.087], [-4.209, -10.21, 9.112], [-8.526, -1.943, 9.165], [-4.076, -6.153, 9.205], [-4.0, -0.124, 10.412], [-4.254, -12.312, 10.38], [-8.118, -8.569, 10.494], [-4.045, -8.21, 10.619], [-3.819, -4.078, 10.625], [-1.409, -3.291, 10.995], [-8.384, -5.357, 11.258], [-10.359, -11.969, 11.524], [-10.285, -9.402, 11.666], [-2.007, 0.048, 12.032], [-2.26, -6.226, 12.038], [-5.901, -3.41, 12.125], [-6.102, -7.903, 12.109], [-8.568, -7.995, 13.308], [-8.478, -3.122, 13.323], [-4.373, -10.587, 13.329], [-4.406, -0.543, 13.335], [-4.348, -5.478, 13.342], [-2.993, -3.016, 13.443], [-7.141, -10.465, 13.55], [-7.18, -0.649, 13.623], [-3.116, -8.087, 13.632], [-7.079, -5.552, 13.605], [-9.842, -10.531, 14.554], [-1.538, -0.608, 14.605], [-9.804, -5.546, 14.614], [-5.69, -3.023, 14.714], [-5.705, -8.049, 14.708], [-7.811, -12.029, 15.339], [-3.661, -1.585, 15.35], [-11.991, -11.523, 15.364], [-3.658, -4.538, 15.353], [-7.843, -9.023, 15.35], [-3.687, -9.61, 15.383], [-3.671, -6.508, 15.379], [-7.853, -2.12, 15.409], [-7.826, -4.048, 15.405], [-7.834, -7.054, 15.378], [-1.679, -3.071, 16.0], [-5.819, -10.561, 16.026], [-5.787, -0.543, 16.03], [-9.966, -8.052, 16.018], [-5.793, -5.537, 16.054], [-8.503, -5.563, 17.29], [-4.336, -8.055, 17.277], [-8.513, -10.538, 17.264], [-0.189, -0.569, 17.269], [-4.35, -3.055, 17.304], [-7.134, -3.066, 17.465], [-2.962, -5.548, 17.442], [-7.124, -8.056, 17.441], [-11.278, -10.546, 17.44], [-2.961, -0.566, 17.419], [-5.667, -5.563, 18.732], [-9.83, -8.052, 18.729], [-5.682, -10.545, 18.724], [-5.685, -0.561, 18.716], [-1.532, -3.07, 18.71], [-7.815, -4.562, 19.378], [-3.642, -7.049, 19.409], [-7.814, -9.535, 19.37], [-11.972, -12.012, 19.376], [-3.654, -2.049, 19.375], [-7.812, -6.576, 19.378], [-3.645, -9.062, 19.41], [-7.816, -11.549, 19.367], [-7.818, -1.562, 19.371], [-3.651, -4.102, 19.384], [-9.936, -5.566, 20.069], [-5.776, -8.055, 20.056], [-9.932, -10.536, 20.06], [-1.645, -0.573, 20.038], [-5.788, -3.067, 20.046], [-8.5, -8.06, 21.317], [-4.335, -10.539, 21.368], [-4.35, -0.588, 21.29], [-8.5, -3.048, 21.279], [-4.331, -5.574, 21.373], [-7.113, -5.568, 21.465], [-2.94, -8.055, 21.538], [-7.113, -10.546, 21.46], [-7.134, -0.549, 21.459], [-2.975, -3.089, 21.451]]}}, {"contact_face": "(001)", "contact_strains_percent": [1.6, 1.6], "area_angstrom2": 69.1, "formula": "Al17As36B20In17Ta48", "electron_barrier_eV": 0.11, "hole_barrier_eV": 1.25, "interface_energy_J_per_m2": 1.41, "rough_electron_barriers_at_the_semiconductors_upper_and_lower_faces_from_the_field_in_its_middle_eV": [0.42, -0.19], "k_mesh": [4, 4, 1], "largest_force_eV_per_angstrom": 0.089, "relaxation_settled": true, "thickest_mixed_layer_angstrom": 0.0, "contact_atoms": 68, "contact_atoms_over_3.6_angstrom_from_the_semiconductors": 44, "structure_from_the_learned_potential": {"lattice_angstrom": [[8.311, 0.0, 0.0], [0.0, 8.311, 0.0], [3.937, 3.941, 39.215]], "species": ["Ta", "Ta", "Ta", "Ta", "Ta", "Ta", "Ta", "Ta", "B", "B", "B", "B", "Ta", "Ta", "Ta", "Ta", "Ta", "Ta", "Ta", "Ta", "As", "As", "As", "As", "Al", "In", "In", "In", "As", "As", "As", "As", "In", "In", "Al", "Al", "Al", "Al", "As", "As", "As", "As", "In", "In", "In", "In", "As", "As", "As", "As", "Al", "Al", "Al", "Al", "As", "As", "As", "As", "In", "In", "In", "In", "As", "As", "As", "As", "Al", "Al", "Al", "Al", "As", "As", "As", "As", "In", "In", "In", "In", "As", "As", "As", "As", "Al", "Al", "Al", "Al", "As", "As", "As", "As", "Ta", "Ta", "Ta", "Ta", "Ta", "Ta", "Ta", "Ta", "B", "B", "B", "B", "Ta", "Ta", "Ta", "Ta", "Ta", "Ta", "Ta", "Ta", "B", "B", "B", "B", "Ta", "Ta", "Ta", "Ta", "Ta", "Ta", "Ta", "Ta", "B", "B", "B", "B", "Ta", "Ta", "Ta", "Ta", "Ta", "Ta", "Ta", "Ta", "B", "B", "B", "B"], "cartesian_positions_angstrom": [[1.598, 6.488, -16.058], [4.312, 7.816, -16.061], [0.271, 0.879, -16.071], [0.157, 3.659, -16.068], [7.138, 6.374, -16.068], [5.747, 2.33, -16.066], [2.977, 2.218, -16.065], [4.422, 5.036, -16.054], [2.289, 4.352, -15.055], [6.449, 0.194, -15.069], [6.446, 4.355, -14.801], [2.291, 0.199, -14.782], [0.226, 4.988, -13.641], [2.971, 6.399, -13.644], [4.349, 3.703, -13.614], [4.394, 0.85, -13.656], [5.836, 6.461, -13.646], [7.164, 2.223, -13.698], [1.673, 2.298, -13.65], [0.191, 7.865, -13.626], [6.464, 3.996, -11.885], [2.114, 4.482, -11.837], [2.186, -0.141, -11.752], [6.327, 0.415, -11.839], [0.333, 1.724, -11.431], [4.595, 6.082, -11.197], [-0.526, 6.411, -11.221], [3.534, 2.198, -11.213], [0.425, 2.04, -8.793], [4.43, 6.213, -8.56], [3.943, 2.109, -8.584], [7.899, 6.238, -8.567], [6.299, 2.336, -9.62], [2.014, 6.254, -9.509], [0.002, 0.056, -7.304], [0.021, 4.088, -7.334], [4.172, 8.326, -7.252], [4.158, 4.155, -7.206], [6.251, 0.034, -5.927], [6.27, 4.118, -5.931], [2.076, -0.016, -5.939], [2.058, 4.175, -5.926], [6.233, 6.233, -4.298], [6.233, 2.078, -4.298], [2.078, 6.233, -4.298], [2.078, 2.078, -4.298], [0.0, 6.233, -2.695], [0.0, 2.078, -2.695], [4.156, 6.233, -2.695], [4.156, 2.078, -2.695], [0.0, 0.0, -1.348], [0.0, 4.156, -1.348], [4.156, 8.311, -1.348], [4.156, 4.156, -1.348], [6.233, 0.0, 0.0], [6.233, 4.156, 0.0], [2.078, 0.0, 0.0], [2.078, 4.156, 0.0], [6.233, 6.233, 1.603], [6.233, 2.078, 1.603], [2.078, 6.233, 1.603], [2.078, 2.078, 1.603], [0.0, 6.233, 3.206], [0.0, 2.078, 3.206], [4.156, 6.233, 3.206], [4.156, 2.078, 3.206], [0.0, 0.0, 4.554], [0.0, 4.156, 4.554], [4.156, 8.311, 4.554], [4.156, 4.156, 4.554], [6.233, -0.006, 5.916], [6.233, 4.15, 5.914], [2.077, -0.005, 5.914], [2.078, 4.15, 5.916], [2.068, 2.071, 7.502], [2.078, 6.23, 7.501], [6.233, 2.074, 7.501], [6.224, 6.227, 7.502], [4.151, 6.221, 9.115], [8.307, 2.066, 9.115], [4.153, 2.063, 9.125], [8.309, 6.218, 9.125], [4.152, 4.136, 10.442], [8.307, 8.292, 10.442], [4.16, 8.302, 10.449], [8.316, 4.146, 10.449], [2.077, 4.132, 11.864], [2.07, 8.293, 11.844], [6.226, 4.137, 11.844], [6.232, 8.288, 11.864], [8.29, 3.47, 13.522], [4.135, 7.625, 13.522], [8.318, 0.652, 13.522], [4.162, 4.808, 13.522], [2.734, 2.045, 13.537], [6.889, 6.2, 13.537], [1.406, 6.226, 13.538], [5.562, 2.071, 13.538], [2.069, 8.291, 14.949], [6.225, 4.135, 14.949], [2.068, 4.136, 14.762], [6.224, 8.292, 14.762], [4.105, 3.445, 15.919], [8.26, 7.601, 15.919], [4.188, 0.673, 15.919], [8.343, 4.829, 15.919], [2.761, 6.173, 15.925], [6.917, 2.017, 15.926], [5.532, 6.257, 15.927], [1.376, 2.101, 15.927], [6.225, 4.136, 16.882], [2.069, 8.291, 16.882], [6.225, 8.293, 17.306], [2.069, 4.137, 17.305], [6.915, 6.155, 18.327], [2.759, 1.999, 18.328], [5.535, 2.119, 18.328], [1.378, 6.275, 18.328], [8.361, 0.67, 18.328], [4.206, 4.826, 18.326], [4.087, 7.605, 18.328], [8.243, 3.449, 18.328], [6.225, 8.291, 19.306], [2.069, 4.135, 19.305], [6.226, 4.136, 19.779], [2.069, 8.292, 19.778], [6.917, 1.992, 20.746], [2.761, 6.149, 20.743], [5.534, 6.28, 20.744], [1.376, 2.123, 20.745], [8.367, 4.828, 20.745], [4.211, 0.673, 20.745], [4.083, 3.444, 20.742], [8.238, 7.602, 20.747], [6.228, 4.135, 21.716], [2.071, 8.29, 21.723], [6.228, 8.294, 22.214], [2.071, 4.135, 22.207]]}, "structure_relaxed_in_r2scan": {"lattice_angstrom": [[8.311, 0.0, 0.0], [0.0, 8.311, 0.0], [3.989, 4.0, 39.026]], "species": ["Ta", "Ta", "Ta", "Ta", "Ta", "Ta", "Ta", "Ta", "B", "B", "B", "B", "Ta", "Ta", "Ta", "Ta", "Ta", "Ta", "Ta", "Ta", "As", "As", "As", "As", "Al", "In", "In", "In", "As", "As", "As", "As", "In", "In", "Al", "Al", "Al", "Al", "As", "As", "As", "As", "In", "In", "In", "In", "As", "As", "As", "As", "Al", "Al", "Al", "Al", "As", "As", "As", "As", "In", "In", "In", "In", "As", "As", "As", "As", "Al", "Al", "Al", "Al", "As", "As", "As", "As", "In", "In", "In", "In", "As", "As", "As", "As", "Al", "Al", "Al", "Al", "As", "As", "As", "As", "Ta", "Ta", "Ta", "Ta", "Ta", "Ta", "Ta", "Ta", "B", "B", "B", "B", "Ta", "Ta", "Ta", "Ta", "Ta", "Ta", "Ta", "Ta", "B", "B", "B", "B", "Ta", "Ta", "Ta", "Ta", "Ta", "Ta", "Ta", "Ta", "B", "B", "B", "B", "Ta", "Ta", "Ta", "Ta", "Ta", "Ta", "Ta", "Ta", "B", "B", "B", "B"], "cartesian_positions_angstrom": [[1.552, 6.41, -15.988], [4.29, 7.779, -15.989], [0.19, 0.829, -15.995], [0.14, 3.62, -15.992], [7.083, 6.355, -16.008], [5.7, 2.251, -15.992], [2.917, 2.201, -15.992], [4.342, 4.987, -15.984], [2.245, 4.309, -14.927], [6.399, 0.142, -14.946], [6.393, 4.315, -14.797], [2.242, 0.163, -14.77], [0.175, 4.921, -13.591], [2.917, 6.39, -13.623], [4.326, 3.688, -13.555], [4.341, 0.774, -13.585], [5.818, 6.408, -13.603], [7.104, 2.209, -13.666], [1.652, 2.241, -13.578], [0.173, 7.83, -13.58], [6.385, 3.941, -11.835], [2.077, 4.514, -11.816], [2.128, -0.206, -11.686], [6.286, 0.42, -11.792], [0.255, 1.579, -11.402], [4.526, 6.067, -11.211], [-0.653, 6.338, -11.216], [3.455, 2.186, -11.196], [0.406, 2.039, -8.784], [4.41, 6.224, -8.549], [3.911, 2.103, -8.586], [7.895, 6.241, -8.566], [6.274, 2.327, -9.634], [1.992, 6.193, -9.556], [0.002, 0.054, -7.31], [0.018, 4.092, -7.344], [4.16, 8.326, -7.248], [4.151, 4.157, -7.211], [6.249, 0.029, -5.911], [6.267, 4.124, -5.914], [2.066, -0.014, -5.91], [2.05, 4.17, -5.904], [6.233, 6.233, -4.298], [6.233, 2.078, -4.298], [2.078, 6.233, -4.298], [2.078, 2.078, -4.298], [0.0, 6.233, -2.695], [0.0, 2.078, -2.695], [4.156, 6.233, -2.695], [4.156, 2.078, -2.695], [0.0, 0.0, -1.348], [0.0, 4.156, -1.348], [4.156, 8.311, -1.348], [4.156, 4.156, -1.348], [6.233, 0.0, 0.0], [6.233, 4.156, 0.0], [2.078, 0.0, 0.0], [2.078, 4.156, 0.0], [6.233, 6.233, 1.603], [6.233, 2.078, 1.603], [2.078, 6.233, 1.603], [2.078, 2.078, 1.603], [0.0, 6.233, 3.206], [0.0, 2.078, 3.206], [4.156, 6.233, 3.206], [4.156, 2.078, 3.206], [0.0, 0.0, 4.554], [0.0, 4.156, 4.554], [4.156, 8.311, 4.554], [4.156, 4.156, 4.554], [6.233, 0.001, 5.904], [6.233, 4.155, 5.904], [2.078, -0.0, 5.904], [2.078, 4.156, 5.903], [2.064, 2.078, 7.515], [2.091, 6.233, 7.517], [6.245, 2.078, 7.518], [6.219, 6.234, 7.516], [4.155, 6.238, 9.122], [8.312, 2.082, 9.12], [4.153, 2.078, 9.096], [8.31, 6.232, 9.094], [4.155, 4.137, 10.444], [8.31, 8.291, 10.441], [4.159, 8.337, 10.454], [8.314, 4.18, 10.452], [2.082, 4.153, 11.811], [2.073, 8.307, 11.814], [6.23, 4.15, 11.811], [6.239, 8.308, 11.807], [8.308, 3.473, 13.462], [4.154, 7.628, 13.461], [8.316, 0.682, 13.464], [4.162, 4.836, 13.464], [2.775, 2.075, 13.462], [6.93, 6.23, 13.461], [1.385, 6.228, 13.465], [5.543, 2.072, 13.464], [2.08, 8.306, 14.845], [6.236, 4.15, 14.844], [2.08, 4.149, 14.742], [6.236, 8.306, 14.74], [4.14, 3.455, 15.821], [8.294, 7.61, 15.821], [4.178, 0.687, 15.822], [8.333, 4.842, 15.823], [2.776, 6.209, 15.822], [6.931, 2.054, 15.824], [5.541, 6.246, 15.827], [1.384, 2.09, 15.827], [6.236, 4.151, 16.86], [2.08, 8.306, 16.859], [6.236, 8.305, 17.068], [2.081, 4.15, 17.066], [6.921, 6.204, 18.227], [2.764, 2.048, 18.227], [5.552, 2.096, 18.232], [1.396, 6.252, 18.233], [8.341, 0.68, 18.226], [4.186, 4.837, 18.226], [4.136, 7.617, 18.228], [8.292, 3.463, 18.229], [6.236, 8.308, 19.314], [2.08, 4.151, 19.313], [6.237, 4.149, 19.56], [2.079, 8.304, 19.559], [6.926, 2.045, 20.643], [2.772, 6.2, 20.644], [5.552, 6.256, 20.626], [1.393, 2.098, 20.625], [8.34, 4.842, 20.634], [4.183, 0.686, 20.632], [4.134, 3.463, 20.629], [8.289, 7.618, 20.633], [6.236, 4.151, 21.729], [2.08, 8.305, 21.739], [6.234, 8.308, 22.0], [2.077, 4.149, 21.999]]}}, {"contact_face": "(211)", "contact_strains_percent": [-0.6, -2.5], "area_angstrom2": 69.1, "formula": "Al16As36B21In16Ta46", "electron_barrier_eV": 0.75, "hole_barrier_eV": 0.61, "interface_energy_J_per_m2": 1.75, "k_mesh": [4, 4, 1], "largest_force_eV_per_angstrom": 0.069, "relaxation_settled": true, "thickest_mixed_layer_angstrom": 0.0, "contact_atoms": 67, "contact_atoms_over_3.6_angstrom_from_the_semiconductors": 39, "structure_from_the_learned_potential": {"lattice_angstrom": [[-8.311, 0.0, 0.0], [-4.156, -8.311, 0.0], [0.152, -1.868, 37.966]], "species": ["B", "B", "Ta", "Ta", "Ta", "Ta", "Ta", "Ta", "Ta", "Ta", "B", "B", "B", "B", "Ta", "Ta", "Ta", "Ta", "Ta", "Ta", "As", "As", "As", "As", "In", "In", "In", "In", "As", "As", "As", "As", "Al", "Al", "Al", "Al", "As", "As", "As", "As", "In", "In", "In", "In", "As", "As", "As", "As", "Al", "Al", "Al", "Al", "As", "As", "As", "As", "In", "In", "In", "In", "As", "As", "As", "As", "Al", "Al", "Al", "Al", "As", "As", "As", "As", "In", "In", "In", "In", "As", "As", "As", "As", "Al", "Al", "Al", "Al", "As", "As", "As", "As", "B", "Ta", "Ta", "Ta", "Ta", "Ta", "Ta", "Ta", "Ta", "B", "B", "B", "B", "Ta", "Ta", "Ta", "Ta", "Ta", "Ta", "Ta", "Ta", "B", "B", "B", "B", "Ta", "Ta", "Ta", "Ta", "Ta", "Ta", "Ta", "Ta", "B", "B", "B", "B", "Ta", "Ta", "Ta", "Ta", "Ta", "Ta", "Ta", "Ta", "B", "B"], "cartesian_positions_angstrom": [[-9.885, -5.65, -16.061], [-3.637, -1.489, -16.062], [-6.005, -6.286, -15.866], [-8.084, -2.133, -15.856], [-5.29, -3.276, -15.431], [-11.544, -7.426, -15.394], [-2.495, -3.454, -15.288], [-8.738, -7.602, -15.294], [-8.038, -4.645, -14.877], [-1.788, -0.477, -14.839], [-6.234, -1.128, -14.817], [-4.149, -5.276, -14.789], [-5.822, -5.022, -13.929], [-7.919, -0.91, -13.876], [-4.052, -1.446, -13.576], [-10.288, -5.659, -13.479], [-1.119, -2.538, -13.024], [-6.596, -2.682, -13.039], [-7.276, -6.666, -13.053], [-4.56, -6.783, -12.991], [-3.992, -3.997, -12.888], [-10.31, -8.248, -12.89], [-8.3, -4.551, -12.05], [-2.196, -0.45, -11.954], [-10.506, -5.907, -10.434], [-6.187, -2.332, -10.229], [-6.188, -6.12, -10.326], [-2.012, -2.569, -10.07], [-8.371, -6.218, -8.74], [-4.149, -6.18, -8.624], [-4.15, -2.075, -8.581], [-8.225, -2.058, -8.54], [-8.299, -4.17, -7.267], [-4.166, -4.13, -7.208], [-8.309, -8.257, -7.301], [0.005, 0.026, -7.249], [-10.376, -4.164, -5.909], [-6.244, -4.171, -5.891], [-10.374, -8.298, -5.918], [-6.241, -8.297, -5.924], [-10.389, -6.233, -4.298], [-6.233, -6.233, -4.298], [-6.233, -2.078, -4.298], [-2.078, -2.078, -4.298], [-8.311, -6.233, -2.695], [-4.156, -6.233, -2.695], [-4.156, -2.078, -2.695], [-8.311, -2.078, -2.695], [-8.311, -4.156, -1.348], [-4.156, -4.156, -1.348], [-8.311, -8.311, -1.348], [0.0, 0.0, -1.348], [-10.389, -4.156, 0.0], [-6.233, -4.156, 0.0], [-10.389, -8.311, 0.0], [-6.233, -8.311, 0.0], [-10.389, -6.233, 1.603], [-6.233, -6.233, 1.603], [-6.233, -2.078, 1.603], [-2.078, -2.078, 1.603], [-8.311, -6.233, 3.206], [-4.156, -6.233, 3.206], [-4.156, -2.078, 3.206], [-8.311, -2.078, 3.206], [-8.311, -4.156, 4.554], [-4.156, -4.156, 4.554], [-8.311, -8.311, 4.554], [0.0, 0.0, 4.554], [-10.38, -4.065, 5.932], [-6.244, -4.216, 5.923], [-10.38, -8.327, 5.867], [-6.244, -8.341, 5.912], [-10.297, -6.212, 7.403], [-6.302, -2.102, 7.45], [-6.313, -6.311, 7.564], [-2.038, -2.014, 7.648], [-4.07, -6.427, 8.918], [-4.271, -1.967, 9.088], [-8.379, -6.197, 9.216], [-8.22, -2.015, 9.258], [-4.248, -4.248, 9.953], [-8.234, -4.08, 10.641], [-12.014, -8.19, 10.67], [-8.853, -8.238, 10.684], [-2.197, -0.392, 11.429], [-5.97, -5.074, 11.439], [-2.354, -4.38, 11.49], [-5.284, -1.932, 12.458], [-3.065, -6.013, 12.823], [-1.272, -2.37, 12.919], [-7.472, -6.592, 12.946], [-10.407, -7.983, 13.162], [-4.843, -7.6, 13.252], [-4.236, -4.053, 13.278], [-7.076, -3.663, 13.326], [-3.369, -0.823, 13.884], [-9.607, -4.993, 13.887], [-7.873, -1.38, 14.126], [-5.825, -5.577, 14.269], [-1.182, -1.114, 14.923], [-7.448, -5.339, 14.993], [-5.643, -1.798, 15.216], [-3.544, -5.937, 15.23], [-2.858, -2.99, 15.568], [-9.082, -7.165, 15.582], [-8.387, -3.112, 15.702], [-6.299, -7.313, 15.72], [-7.661, -0.144, 16.118], [-5.602, -4.288, 16.163], [-3.782, -0.798, 16.381], [-10.001, -4.937, 16.383], [-5.443, -0.52, 17.26], [-3.362, -4.664, 17.268], [-1.554, -1.148, 17.508], [-7.795, -5.302, 17.535], [-4.983, -6.468, 17.962], [-7.064, -2.309, 17.958], [-4.293, -2.485, 17.998], [-10.524, -6.642, 17.99], [-7.744, -7.82, 18.432], [-9.82, -3.654, 18.434], [-8.008, -0.134, 18.683], [-5.934, -4.286, 18.695], [-5.513, -8.182, 19.559], [-7.594, -4.021, 19.57], [-5.779, -0.484, 19.841], [-3.696, -4.637, 19.843], [-9.229, -5.819, 20.279], [-2.991, -1.663, 20.279], [-8.532, -1.831, 20.311], [-6.46, -5.993, 20.306], [-3.655, -7.157, 20.722], [-5.735, -2.998, 20.721], [-8.084, -7.79, 21.021], [-10.157, -3.627, 21.032]]}, "structure_relaxed_in_r2scan": {"lattice_angstrom": [[-8.311, 0.0, 0.0], [-4.156, -8.311, 0.0], [0.134, -1.871, 37.954]], "species": ["B", "B", "Ta", "Ta", "Ta", "Ta", "Ta", "Ta", "Ta", "Ta", "B", "B", "B", "B", "Ta", "Ta", "Ta", "Ta", "Ta", "Ta", "As", "As", "As", "As", "In", "In", "In", "In", "As", "As", "As", "As", "Al", "Al", "Al", "Al", "As", "As", "As", "As", "In", "In", "In", "In", "As", "As", "As", "As", "Al", "Al", "Al", "Al", "As", "As", "As", "As", "In", "In", "In", "In", "As", "As", "As", "As", "Al", "Al", "Al", "Al", "As", "As", "As", "As", "In", "In", "In", "In", "As", "As", "As", "As", "Al", "Al", "Al", "Al", "As", "As", "As", "As", "B", "Ta", "Ta", "Ta", "Ta", "Ta", "Ta", "Ta", "Ta", "B", "B", "B", "B", "Ta", "Ta", "Ta", "Ta", "Ta", "Ta", "Ta", "Ta", "B", "B", "B", "B", "Ta", "Ta", "Ta", "Ta", "Ta", "Ta", "Ta", "Ta", "B", "B", "B", "B", "Ta", "Ta", "Ta", "Ta", "Ta", "Ta", "Ta", "Ta", "B", "B"], "cartesian_positions_angstrom": [[-9.889, -5.669, -16.059], [-3.632, -1.505, -16.052], [-5.96, -6.312, -15.866], [-8.048, -2.157, -15.876], [-5.261, -3.303, -15.428], [-11.52, -7.463, -15.385], [-2.46, -3.477, -15.34], [-8.708, -7.625, -15.35], [-8.024, -4.669, -14.909], [-1.76, -0.495, -14.837], [-6.186, -1.164, -14.833], [-4.088, -5.302, -14.833], [-5.815, -5.046, -13.932], [-7.891, -0.946, -13.877], [-3.993, -1.476, -13.605], [-10.271, -5.674, -13.501], [-1.089, -2.596, -13.052], [-6.579, -2.695, -13.035], [-7.235, -6.732, -13.082], [-4.55, -6.748, -12.974], [-3.914, -3.977, -12.946], [-10.144, -8.229, -12.955], [-8.255, -4.622, -12.112], [-2.137, -0.52, -11.953], [-10.581, -5.781, -10.435], [-6.25, -2.321, -10.215], [-6.199, -6.226, -10.288], [-2.07, -2.67, -10.048], [-8.4, -6.199, -8.754], [-4.173, -6.198, -8.585], [-4.188, -2.043, -8.582], [-8.285, -2.05, -8.546], [-8.304, -4.169, -7.27], [-4.191, -4.116, -7.216], [-8.339, -8.24, -7.297], [-0.014, 0.018, -7.222], [-10.391, -4.159, -5.909], [-6.257, -4.162, -5.882], [-10.389, -8.297, -5.9], [-6.267, -8.296, -5.912], [-10.389, -6.233, -4.298], [-6.233, -6.233, -4.298], [-6.233, -2.078, -4.298], [-2.078, -2.078, -4.298], [-8.311, -6.233, -2.695], [-4.156, -6.233, -2.695], [-4.156, -2.078, -2.695], [-8.311, -2.078, -2.695], [-8.311, -4.156, -1.348], [-4.156, -4.156, -1.348], [-8.311, -8.311, -1.348], [0.0, 0.0, -1.348], [-10.389, -4.156, 0.0], [-6.233, -4.156, 0.0], [-10.389, -8.311, 0.0], [-6.233, -8.311, 0.0], [-10.389, -6.233, 1.603], [-6.233, -6.233, 1.603], [-6.233, -2.078, 1.603], [-2.078, -2.078, 1.603], [-8.311, -6.233, 3.206], [-4.156, -6.233, 3.206], [-4.156, -2.078, 3.206], [-8.311, -2.078, 3.206], [-8.311, -4.156, 4.554], [-4.156, -4.156, 4.554], [-8.311, -8.311, 4.554], [0.0, 0.0, 4.554], [-10.383, -4.066, 5.937], [-6.241, -4.203, 5.919], [-10.38, -8.308, 5.869], [-6.246, -8.33, 5.908], [-10.294, -6.204, 7.428], [-6.305, -2.084, 7.449], [-6.313, -6.296, 7.549], [-2.051, -2.0, 7.644], [-4.089, -6.382, 8.931], [-4.282, -1.905, 9.112], [-8.36, -6.145, 9.214], [-8.232, -1.959, 9.244], [-4.279, -4.194, 9.974], [-8.27, -4.026, 10.662], [-12.0, -8.155, 10.678], [-8.821, -8.169, 10.713], [-2.176, -0.39, 11.426], [-6.01, -5.072, 11.424], [-2.372, -4.343, 11.464], [-5.307, -1.919, 12.481], [-3.099, -6.019, 12.86], [-1.278, -2.376, 12.928], [-7.491, -6.586, 12.969], [-10.433, -7.978, 13.16], [-4.869, -7.659, 13.299], [-4.244, -4.038, 13.288], [-7.085, -3.693, 13.349], [-3.4, -0.836, 13.88], [-9.627, -5.0, 13.866], [-7.864, -1.394, 14.104], [-5.815, -5.607, 14.262], [-1.2, -1.137, 14.954], [-7.475, -5.352, 15.023], [-5.642, -1.801, 15.243], [-3.559, -5.947, 15.245], [-2.859, -3.021, 15.579], [-9.083, -7.194, 15.596], [-8.39, -3.125, 15.698], [-6.301, -7.309, 15.731], [-7.662, -0.162, 16.099], [-5.606, -4.316, 16.144], [-3.743, -0.827, 16.338], [-9.954, -4.969, 16.338], [-5.47, -0.538, 17.276], [-3.384, -4.683, 17.282], [-1.534, -1.164, 17.519], [-7.775, -5.316, 17.547], [-4.976, -6.508, 17.955], [-7.054, -2.354, 17.944], [-4.278, -2.491, 17.975], [-10.518, -6.647, 17.981], [-7.738, -7.86, 18.397], [-9.81, -3.691, 18.407], [-7.955, -0.161, 18.638], [-5.885, -4.311, 18.655], [-5.534, -8.196, 19.574], [-7.615, -4.033, 19.577], [-5.753, -0.503, 19.832], [-3.674, -4.654, 19.833], [-9.207, -5.858, 20.251], [-2.969, -1.7, 20.252], [-8.509, -1.843, 20.286], [-6.434, -6.0, 20.278], [-3.642, -7.2, 20.668], [-5.724, -3.04, 20.679], [-8.034, -7.813, 20.974], [-10.111, -3.647, 20.995]]}}, {"contact_face": "(110)", "contact_strains_percent": [5.1, -0.9], "area_angstrom2": 103.6, "formula": "Al24As57B30In24Ta74", "electron_barrier_eV": 0.61, "hole_barrier_eV": 0.75, "interface_energy_J_per_m2": 1.3, "rough_electron_barriers_at_the_semiconductors_upper_and_lower_faces_from_the_field_in_its_middle_eV": [0.54, 0.67], "k_mesh": [4, 2, 1], "largest_force_eV_per_angstrom": 0.084, "relaxation_settled": true, "thickest_mixed_layer_angstrom": 0.5, "contact_atoms": 104, "contact_atoms_over_3.6_angstrom_from_the_semiconductors": 74, "structure_from_the_learned_potential": {"lattice_angstrom": [[-8.311, 0.0, 0.0], [-4.156, -12.467, 0.0], [2.029, -4.561, 39.914]], "species": ["Ta", "Ta", "Ta", "Ta", "Ta", "Ta", "Ta", "Ta", "Ta", "Ta", "Ta", "Ta", "Ta", "Ta", "Ta", "As", "Ta", "Ta", "Ta", "Ta", "As", "As", "As", "As", "As", "As", "As", "In", "In", "In", "In", "In", "In", "As", "As", "As", "As", "As", "As", "Al", "Al", "Al", "Al", "Al", "Al", "As", "As", "As", "As", "As", "As", "In", "In", "In", "In", "In", "In", "As", "As", "As", "As", "As", "As", "Al", "Al", "Al", "Al", "Al", "Al", "As", "As", "As", "As", "As", "As", "In", "In", "In", "In", "In", "In", "As", "As", "As", "As", "As", "As", "Al", "Al", "Al", "Al", "Al", "Al", "As", "As", "As", "As", "As", "As", "In", "In", "In", "In", "In", "In", "As", "As", "As", "As", "As", "As", "Al", "Al", "Al", "Al", "Al", "Al", "As", "As", "As", "As", "As", "As", "As", "Ta", "Ta", "Ta", "Ta", "Ta", "Ta", "Ta", "Ta", "Ta", "Ta", "Ta", "Ta", "Ta", "Ta", "Ta", "B", "B", "B", "B", "B", "B", "B", "B", "B", "B", "Ta", "Ta", "Ta", "Ta", "Ta", "Ta", "Ta", "Ta", "Ta", "Ta", "Ta", "Ta", "Ta", "Ta", "Ta", "Ta", "Ta", "Ta", "Ta", "Ta", "B", "B", "B", "B", "B", "B", "B", "B", "B", "B", "Ta", "Ta", "Ta", "Ta", "Ta", "Ta", "Ta", "Ta", "Ta", "Ta", "Ta", "Ta", "Ta", "Ta", "Ta", "Ta", "Ta", "Ta", "Ta", "Ta", "B", "B", "B", "B", "B", "B", "B", "B", "B", "B"], "cartesian_positions_angstrom": [[-6.362, -6.832, -15.734], [-10.521, -9.251, -15.722], [-2.209, -4.31, -15.659], [-6.35, -1.783, -15.684], [-6.348, -11.738, -15.662], [-4.98, -9.221, -14.47], [-7.754, -9.236, -14.666], [-11.852, -11.653, -14.666], [-9.033, -6.722, -14.43], [-4.926, -4.227, -14.418], [-3.574, -6.741, -14.588], [-9.093, -11.664, -14.437], [-7.734, -4.197, -14.586], [-0.781, -1.664, -14.28], [-3.537, -1.716, -14.497], [-6.439, -6.094, -13.208], [-6.311, -1.744, -12.914], [-10.808, -9.403, -12.891], [-2.134, -4.324, -12.812], [-6.238, -11.595, -12.765], [-8.391, -10.059, -12.324], [-10.554, -6.897, -12.292], [-8.268, -3.223, -12.183], [-4.267, -0.354, -12.174], [-4.272, -3.206, -12.14], [-5.041, -9.17, -11.912], [-12.012, -12.211, -12.155], [-6.064, -6.872, -10.561], [-1.982, -1.641, -10.559], [-10.636, -10.224, -10.16], [-2.02, -5.381, -10.052], [-6.246, -1.917, -10.041], [-6.221, -10.874, -9.969], [-8.156, -6.275, -8.824], [-4.174, -6.203, -8.728], [-4.014, -2.024, -8.644], [-8.406, -2.049, -8.578], [-8.436, -10.412, -8.59], [-4.205, -10.42, -8.367], [-8.328, -8.281, -7.318], [-8.236, -4.21, -7.33], [-4.164, -8.225, -7.23], [-4.154, -4.132, -7.312], [-4.174, -0.005, -7.231], [-0.008, -0.055, -7.124], [-10.381, -8.292, -5.92], [-2.042, -4.19, -5.97], [-6.263, -8.29, -5.92], [-6.204, -4.144, -5.92], [-10.377, -12.486, -5.864], [-6.268, -12.469, -5.867], [-10.389, -10.389, -4.298], [-2.078, -6.233, -4.298], [-6.233, -10.389, -4.298], [-6.233, -6.233, -4.298], [-6.233, -2.078, -4.298], [-2.078, -2.078, -4.298], [-8.311, -10.389, -2.695], [-8.311, -6.233, -2.695], [-4.156, -10.389, -2.695], [-4.156, -6.233, -2.695], [-4.156, -2.078, -2.695], [-8.311, -2.078, -2.695], [-8.311, -8.311, -1.348], [-8.311, -4.156, -1.348], [-4.156, -8.311, -1.348], [-4.156, -4.156, -1.348], [-4.156, 0.0, -1.348], [0.0, 0.0, -1.348], [-10.389, -8.311, 0.0], [-2.078, -4.156, 0.0], [-6.233, -8.311, 0.0], [-6.233, -4.156, 0.0], [-10.389, -12.467, 0.0], [-6.233, -12.467, 0.0], [-10.389, -10.389, 1.603], [-2.078, -6.233, 1.603], [-6.233, -10.389, 1.603], [-6.233, -6.233, 1.603], [-6.233, -2.078, 1.603], [-2.078, -2.078, 1.603], [-8.311, -10.389, 3.206], [-8.311, -6.233, 3.206], [-4.156, -10.389, 3.206], [-4.156, -6.233, 3.206], [-4.156, -2.078, 3.206], [-8.311, -2.078, 3.206], [-8.311, -8.311, 4.554], [-8.311, -4.156, 4.554], [-4.156, -8.311, 4.554], [-4.156, -4.156, 4.554], [-4.156, 0.0, 4.554], [0.0, 0.0, 4.554], [-10.395, -8.35, 5.906], [-2.078, -4.079, 5.885], [-6.232, -8.345, 5.931], [-6.23, -4.216, 5.901], [-10.394, -12.443, 5.901], [-6.229, -12.467, 5.942], [-2.094, -6.192, 7.373], [-6.214, -2.098, 7.408], [-6.223, -6.277, 7.543], [-10.451, -10.402, 7.563], [-6.254, -10.404, 7.577], [-2.04, -2.06, 7.582], [-8.406, -6.276, 9.028], [-4.062, -6.286, 9.07], [-4.215, -2.068, 9.089], [-8.183, -2.077, 9.114], [-8.376, -10.451, 9.176], [-4.181, -10.437, 9.264], [-4.173, -4.191, 10.341], [-8.2, -4.223, 10.359], [-8.333, -8.34, 10.475], [-4.093, -0.054, 10.579], [-4.207, -8.313, 10.583], [-8.31, -0.069, 10.644], [-6.311, -7.233, 11.335], [-2.023, -1.28, 11.655], [-2.036, -3.871, 11.654], [-6.155, -4.218, 11.923], [-10.404, -8.227, 12.06], [-10.378, -12.54, 12.119], [-6.501, -10.498, 12.161], [-3.638, -10.118, 13.359], [-3.683, -5.103, 13.352], [-7.792, -2.578, 13.367], [-7.829, -7.686, 13.372], [-3.645, -0.129, 13.396], [-4.989, -7.649, 13.522], [-9.151, -10.146, 13.552], [-9.117, -5.144, 13.558], [-0.815, -0.081, 13.617], [-5.035, -2.551, 13.615], [-2.203, -2.548, 14.52], [-6.375, -5.084, 14.573], [-10.512, -7.486, 14.63], [-6.343, -9.996, 14.721], [-6.358, -0.039, 14.747], [-10.762, -9.914, 15.374], [-2.46, -4.94, 15.352], [-4.07, -8.99, 15.387], [-6.606, -7.444, 15.384], [-4.087, -3.996, 15.368], [-6.602, -12.392, 15.416], [-6.635, -2.418, 15.396], [-8.239, -6.513, 15.398], [-8.239, -1.497, 15.405], [-8.228, -11.467, 15.427], [-8.502, -3.899, 16.023], [-4.346, -6.386, 16.039], [-8.514, -8.886, 16.065], [-4.31, -1.413, 16.069], [-4.331, -11.359, 16.092], [-7.064, -11.307, 17.523], [-11.216, -8.809, 17.495], [-7.063, -6.326, 17.49], [-2.907, -3.833, 17.465], [-7.068, -1.345, 17.506], [-1.537, -1.333, 17.301], [-9.85, -11.299, 17.342], [-5.692, -8.802, 17.332], [-9.852, -6.309, 17.31], [-5.694, -3.829, 17.289], [-4.278, -11.246, 18.777], [-8.432, -8.749, 18.774], [-4.274, -6.268, 18.758], [-8.43, -3.782, 18.745], [-4.278, -1.284, 18.758], [-8.683, -1.18, 19.421], [-8.678, -11.14, 19.444], [-4.518, -8.649, 19.447], [-8.674, -6.166, 19.429], [-4.519, -3.68, 19.413], [-2.011, -0.244, 19.422], [-10.319, -10.199, 19.443], [-6.164, -7.707, 19.448], [-2.006, -5.22, 19.426], [-6.159, -2.741, 19.416], [-2.254, -2.638, 20.077], [-6.408, -0.13, 20.092], [-6.409, -10.094, 20.11], [-10.562, -7.603, 20.111], [-6.406, -5.124, 20.094], [-0.842, -0.083, 21.522], [-9.142, -10.043, 21.55], [-4.995, -7.564, 21.569], [-9.136, -5.066, 21.544], [-4.987, -2.589, 21.527], [-7.775, -2.573, 21.332], [-3.627, -0.073, 21.352], [-3.616, -10.047, 21.37], [-7.779, -7.542, 21.396], [-3.611, -5.074, 21.357], [-6.35, 0.002, 22.778], [-6.349, -9.984, 22.81], [-10.495, -7.492, 22.83], [-6.366, -5.014, 22.795], [-2.193, -2.52, 22.762], [-6.603, -2.405, 23.414], [-2.444, 0.093, 23.433], [-10.766, -9.906, 23.471], [-6.618, -7.362, 23.53], [-2.419, -4.918, 23.468], [-8.25, -1.466, 23.401], [-8.241, -11.439, 23.48], [-4.084, -8.964, 23.473], [-8.238, -6.442, 23.53], [-4.07, -3.975, 23.433]]}, "structure_relaxed_in_r2scan": {"lattice_angstrom": [[-8.311, 0.0, 0.0], [-4.156, -12.467, 0.0], [2.044, -4.545, 39.887]], "species": ["Ta", "Ta", "Ta", "Ta", "Ta", "Ta", "Ta", "Ta", "Ta", "Ta", "Ta", "Ta", "Ta", "Ta", "Ta", "As", "Ta", "Ta", "Ta", "Ta", "As", "As", "As", "As", "As", "As", "As", "In", "In", "In", "In", "In", "In", "As", "As", "As", "As", "As", "As", "Al", "Al", "Al", "Al", "Al", "Al", "As", "As", "As", "As", "As", "As", "In", "In", "In", "In", "In", "In", "As", "As", "As", "As", "As", "As", "Al", "Al", "Al", "Al", "Al", "Al", "As", "As", "As", "As", "As", "As", "In", "In", "In", "In", "In", "In", "As", "As", "As", "As", "As", "As", "Al", "Al", "Al", "Al", "Al", "Al", "As", "As", "As", "As", "As", "As", "In", "In", "In", "In", "In", "In", "As", "As", "As", "As", "As", "As", "Al", "Al", "Al", "Al", "Al", "Al", "As", "As", "As", "As", "As", "As", "As", "Ta", "Ta", "Ta", "Ta", "Ta", "Ta", "Ta", "Ta", "Ta", "Ta", "Ta", "Ta", "Ta", "Ta", "Ta", "B", "B", "B", "B", "B", "B", "B", "B", "B", "B", "Ta", "Ta", "Ta", "Ta", "Ta", "Ta", "Ta", "Ta", "Ta", "Ta", "Ta", "Ta", "Ta", "Ta", "Ta", "Ta", "Ta", "Ta", "Ta", "Ta", "B", "B", "B", "B", "B", "B", "B", "B", "B", "B", "Ta", "Ta", "Ta", "Ta", "Ta", "Ta", "Ta", "Ta", "Ta", "Ta", "Ta", "Ta", "Ta", "Ta", "Ta", "Ta", "Ta", "Ta", "Ta", "Ta", "B", "B", "B", "B", "B", "B", "B", "B", "B", "B"], "cartesian_positions_angstrom": [[-6.397, -6.879, -15.74], [-10.51, -9.239, -15.694], [-2.212, -4.321, -15.596], [-6.367, -1.783, -15.615], [-6.362, -11.73, -15.608], [-4.983, -9.228, -14.454], [-7.764, -9.282, -14.63], [-11.876, -11.702, -14.618], [-9.056, -6.772, -14.432], [-4.975, -4.29, -14.408], [-3.576, -6.797, -14.555], [-9.117, -11.699, -14.401], [-7.767, -4.237, -14.582], [-0.813, -1.685, -14.226], [-3.571, -1.774, -14.456], [-6.473, -6.161, -13.199], [-6.32, -1.79, -12.874], [-10.83, -9.458, -12.903], [-2.156, -4.395, -12.823], [-6.27, -11.677, -12.716], [-8.424, -10.082, -12.297], [-10.57, -6.956, -12.301], [-8.258, -3.31, -12.182], [-4.291, -0.405, -12.16], [-4.312, -3.337, -12.117], [-5.113, -9.198, -11.902], [-12.046, -12.247, -12.131], [-6.051, -6.849, -10.553], [-1.92, -1.577, -10.658], [-10.654, -10.199, -10.138], [-1.991, -5.454, -10.058], [-6.206, -1.918, -10.012], [-6.274, -10.867, -9.948], [-8.13, -6.276, -8.78], [-4.165, -6.212, -8.713], [-3.942, -2.023, -8.677], [-8.42, -2.056, -8.616], [-8.464, -10.409, -8.556], [-4.233, -10.422, -8.361], [-8.332, -8.286, -7.296], [-8.232, -4.196, -7.326], [-4.169, -8.236, -7.224], [-4.146, -4.119, -7.322], [-4.171, -0.028, -7.232], [-0.002, -0.073, -7.142], [-10.39, -8.29, -5.904], [-2.04, -4.184, -5.96], [-6.264, -8.292, -5.906], [-6.196, -4.139, -5.918], [-10.377, -12.487, -5.86], [-6.262, -12.467, -5.863], [-10.389, -10.389, -4.298], [-2.078, -6.233, -4.298], [-6.233, -10.389, -4.298], [-6.233, -6.233, -4.298], [-6.233, -2.078, -4.298], [-2.078, -2.078, -4.298], [-8.311, -10.389, -2.695], [-8.311, -6.233, -2.695], [-4.156, -10.389, -2.695], [-4.156, -6.233, -2.695], [-4.156, -2.078, -2.695], [-8.311, -2.078, -2.695], [-8.311, -8.311, -1.348], [-8.311, -4.156, -1.348], [-4.156, -8.311, -1.348], [-4.156, -4.156, -1.348], [-4.156, 0.0, -1.348], [0.0, 0.0, -1.348], [-10.389, -8.311, 0.0], [-2.078, -4.156, 0.0], [-6.233, -8.311, 0.0], [-6.233, -4.156, 0.0], [-10.389, -12.467, 0.0], [-6.233, -12.467, 0.0], [-10.389, -10.389, 1.603], [-2.078, -6.233, 1.603], [-6.233, -10.389, 1.603], [-6.233, -6.233, 1.603], [-6.233, -2.078, 1.603], [-2.078, -2.078, 1.603], [-8.311, -10.389, 3.206], [-8.311, -6.233, 3.206], [-4.156, -10.389, 3.206], [-4.156, -6.233, 3.206], [-4.156, -2.078, 3.206], [-8.311, -2.078, 3.206], [-8.311, -8.311, 4.554], [-8.311, -4.156, 4.554], [-4.156, -8.311, 4.554], [-4.156, -4.156, 4.554], [-4.156, 0.0, 4.554], [0.0, 0.0, 4.554], [-10.394, -8.34, 5.903], [-2.075, -4.074, 5.885], [-6.23, -8.35, 5.919], [-6.231, -4.195, 5.896], [-10.392, -12.439, 5.896], [-6.229, -12.463, 5.944], [-2.086, -6.185, 7.382], [-6.208, -2.083, 7.422], [-6.218, -6.274, 7.514], [-10.432, -10.398, 7.554], [-6.25, -10.396, 7.584], [-2.013, -2.058, 7.59], [-8.377, -6.312, 9.012], [-4.081, -6.274, 9.056], [-4.195, -2.046, 9.092], [-8.169, -2.058, 9.149], [-8.367, -10.439, 9.188], [-4.165, -10.434, 9.237], [-4.2, -4.172, 10.342], [-8.182, -4.251, 10.334], [-8.387, -8.341, 10.526], [-4.095, -0.041, 10.591], [-4.217, -8.318, 10.561], [-8.299, -0.023, 10.686], [-6.303, -7.284, 11.298], [-2.013, -1.282, 11.66], [-2.006, -3.935, 11.569], [-6.17, -4.228, 11.964], [-10.484, -8.103, 12.099], [-10.338, -12.389, 12.146], [-6.39, -10.535, 12.16], [-3.661, -10.092, 13.393], [-3.682, -5.056, 13.361], [-7.822, -2.57, 13.405], [-7.799, -7.669, 13.386], [-3.636, -0.08, 13.4], [-4.987, -7.611, 13.519], [-9.172, -10.112, 13.562], [-9.143, -5.122, 13.565], [-0.788, -0.082, 13.639], [-5.035, -2.498, 13.606], [-2.234, -2.532, 14.578], [-6.38, -5.07, 14.596], [-10.517, -7.454, 14.676], [-6.353, -9.97, 14.713], [-6.392, -0.066, 14.754], [-10.744, -9.922, 15.396], [-2.455, -4.942, 15.365], [-4.104, -8.96, 15.408], [-6.573, -7.458, 15.394], [-4.136, -3.96, 15.394], [-6.579, -12.4, 15.415], [-6.604, -2.449, 15.42], [-8.268, -6.487, 15.421], [-8.263, -1.495, 15.445], [-8.273, -11.426, 15.436], [-8.516, -3.912, 16.039], [-4.356, -6.357, 16.059], [-8.516, -8.874, 16.067], [-4.328, -1.4, 16.075], [-4.347, -11.358, 16.101], [-7.078, -11.301, 17.49], [-11.223, -8.811, 17.497], [-7.076, -6.331, 17.478], [-2.917, -3.833, 17.452], [-7.081, -1.361, 17.49], [-1.557, -1.335, 17.315], [-9.862, -11.3, 17.353], [-5.703, -8.805, 17.351], [-9.867, -6.312, 17.335], [-5.711, -3.844, 17.32], [-4.284, -11.248, 18.775], [-8.448, -8.76, 18.782], [-4.287, -6.287, 18.775], [-8.443, -3.8, 18.762], [-4.288, -1.301, 18.76], [-8.664, -1.205, 19.417], [-8.655, -11.164, 19.439], [-4.499, -8.664, 19.453], [-8.655, -6.193, 19.443], [-4.504, -3.712, 19.422], [-2.042, -0.223, 19.418], [-10.351, -10.179, 19.443], [-6.202, -7.686, 19.461], [-2.044, -5.201, 19.442], [-6.195, -2.734, 19.426], [-2.255, -2.629, 20.088], [-6.408, -0.118, 20.089], [-6.41, -10.088, 20.112], [-10.564, -7.598, 20.124], [-6.41, -5.123, 20.109], [-0.845, -0.097, 21.509], [-9.143, -10.055, 21.536], [-5.0, -7.565, 21.571], [-9.144, -5.08, 21.552], [-4.987, -2.596, 21.518], [-7.782, -2.587, 21.361], [-3.637, -0.087, 21.37], [-3.62, -10.053, 21.382], [-7.793, -7.554, 21.43], [-3.629, -5.082, 21.4], [-6.356, -0.02, 22.771], [-6.362, -10.028, 22.801], [-10.509, -7.511, 22.861], [-6.379, -5.02, 22.823], [-2.204, -2.55, 22.773], [-6.589, -2.43, 23.418], [-2.413, 0.046, 23.412], [-10.734, -9.953, 23.464], [-6.609, -7.365, 23.536], [-2.397, -4.948, 23.486], [-8.273, -1.473, 23.396], [-8.266, -11.434, 23.454], [-4.116, -8.974, 23.46], [-8.275, -6.432, 23.549], [-4.101, -3.961, 23.447]]}}], "notes_on_the_results": {"notes": ["in cells 1, 3 and 4 the two interfaces together are rich in the semiconductor's anions, as the search could choose among a face's endings and add atoms; a real contact with fewer to draw on could have another barrier", "at electron barriers under 0.08 eV the Fermi level is inside r²SCAN's own conduction band, whose electrons may hold the barrier up", "the search could add or remove atoms at the chemical potentials given, as if from a reservoir, and the interface energy includes what that gained; had the two crystals been their only source, with pure elements left over or the alloy's proportions shifted, the same cells would give 1.99 J/m², or less if those elements reacted in turn", "along (001) this ordered alloy is a stack of pure planes, and the search tried only three of each face's four endings, so which parent compound's layer meets the contact, and a surplus of up to a plane, may come from that limit or from only a slight preference"]}, "run_times": ["structure search with the learned potential PET-MAD, 4 runs (135 to 209 atoms): 456 to 1,115 s each on 16 vCPUs (AMD EPYC).", "r²SCAN relaxation in our DFT code, 2 runs (201 to 209 atoms): 408 to 425 s each on 60 vCPUs (AMD EPYC, Intel Xeon).", "r²SCAN single point in our DFT code (201 atoms): 755 s on 60 vCPUs (Intel Xeon).", "r²SCAN relaxation in our DFT code, 2 runs (135 to 138 atoms): 390 to 454 s each on 16 vCPUs (Intel Xeon).", "r²SCAN single point in our DFT code, 2 runs (135 to 138 atoms): 204 to 269 s each on 16 vCPUs (AMD EPYC, Intel Xeon).", "r²SCAN single point in our DFT code (209 atoms): 143 s on 60 vCPUs (Intel Xeon)."]}